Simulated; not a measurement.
{"material": "amorphous Si₈₃Ca₁₇ oxide", "family": "silicate glasses and oxynitrides", "design": {"base": "Si", "second": "Ca", "second_percent": 17, "third": null, "third_percent": 0, "fourth": null, "fourth_percent": 0, "nitrogen": 0}, "nominal_atomic_percent": {"Ca": 6.01, "O": 64.66, "Si": 29.33}, "method": "One cell of this glass, which learned potentials quenched from the melt and DFT then relaxed. One cell's values scatter about the glass's. Springs kept the hot anions from pairing. So fast a quench leaves more disorder than a real glass has, and the composition may really crystallise or unmix. VASP then calculated the cells in r²SCAN+rVV10 at one k-point, without spin. A cell counts as relaxed if no force is over 0.15 eV/Å. A learned potential proposes how the ions follow a strain or a field, and directions in which it slides are pinned. That can leave one cell's modulus a fifth too high. The moduli are Voigt's averages, an upper bound. Neighbours are counted within 1.32 times the cation's usual distance to its three nearest anions, and their means are over the cations. The mean bond length averages each kind of bond's median. The formation energy is from the elements' crystals and molecules, whose runs had their own cutoff and k-meshes, with no correction. The electrons' responses are plain r²SCAN's. The spectrum is of independent electrons on a finer mesh, with the empty bands raised by HSE06's shift. Tauc's line is fitted where α is 30,000 to 200,000 per cm, and no gap is given where it ends well below the cells' lowest transitions. The index is at 633 nm, from ε∞ in a finite field, with that spectrum's dispersion.", "check_against_measurements": {"summary": "Against measurements on dense films and bulk glasses of oxides and oxynitrides, this method's mean error, and its root-mean-square error in a change, were: density 1% low and 5% (45 cases); Young's modulus 18% low and 21% (29 cases); index 1% high and 3% (34 cases); dielectric constant κ 3% low and 37% (76 cases); Tauc gap 13% low and 23% (31 cases, and 1 with no value). Over amorphous materials of all sorts, they were 1% high and 2% for 50 bond lengths, and 1% high and 13% for 53 coordination numbers. No formation energy or thermal conductivity was compared.", "properties": {"density": {"bar": "met", "least_change_taken_as_resolved": "12%"}, "Young's modulus": {"bar": "missed, with an error in a change of 21% (23% among films), against a bar of 11% and 64% for predicting no change", "least_change_taken_as_resolved": "26%"}, "refractive index": {"bar": "missed, with an error in a change of 4.1% among films, against a bar of 3.5% and 19% for predicting no change", "least_change_taken_as_resolved": "7%"}, "dielectric constant κ": {"bar": "missed, with an error in a change of 37% (45% among films), against a bar of 15% and 90% for predicting no change", "least_change_taken_as_resolved": "57%"}, "Tauc gap": {"bar": "missed, with an error in a change of 23%, against a bar of 9% and 39% for predicting no change", "least_change_taken_as_resolved": "26%"}, "mean bond length": {"bar": "missed, with an error in a change of 2.7% among films, against a bar of 2% and 22% for predicting no change", "least_change_taken_as_resolved": "4%"}, "mean coordination number": {"bar": "missed, with an error in a change of 13% (15% among films), against a bar of 10% and 69% for predicting no change", "least_change_taken_as_resolved": "17%"}}}, "atoms_in_the_cell": {"Ca": 6, "O": 64, "Si": 29}, "density_g_per_cm3": 2.271, "youngs_modulus_gpa": 70.765, "mean_coordination": 4.371, "mean_bond_length_angstrom": 1.788, "formation_energy_ev_per_atom": -3.055, "static_dielectric_constant": 4.567, "refractive_index": 1.486, "tauc_gap_ev": 7.401, "bulk_modulus_gpa": 42.865, "shear_modulus_gpa": 28.887, "electronic_dielectric_constant": 2.183, "hse06_gap_between_levels_at_gamma_ev": 6.451, "failures": [], "structure_from_the_learned_potential": {"cubic_cell_side_angstrom": 11.524, "positions_angstrom": {"Ca": [[4.184, 9.903, 9.551], [7.216, 6.62, 2.947], [6.592, 0.322, 7.995], [4.776, 4.383, 2.485], [5.027, 1.702, 10.906], [7.102, 3.314, 5.363]], "O": [[8.898, 10.517, 4.858], [7.347, 0.923, 6.048], [4.255, 3.613, 6.74], [0.891, 0.891, 9.611], [6.665, 4.055, 7.502], [6.037, 7.108, 6.871], [3.38, 0.287, 10.259], [4.327, 9.547, 2.887], [4.512, 8.662, 5.443], [1.808, 8.867, 8.965], [3.157, 3.858, 4.389], [8.659, 8.773, 2.82], [0.395, 7.771, 10.964], [11.4, 3.311, 6.738], [7.101, 5.559, 4.929], [10.445, 8.348, 4.798], [9.818, 9.815, 0.494], [8.415, 6.11, 7.171], [5.36, 2.061, 8.637], [7.919, 8.0, 5.198], [11.04, 5.93, 5.925], [0.102, 6.729, 1.83], [4.281, 11.194, 4.919], [8.831, 3.733, 0.114], [5.82, 0.178, 2.763], [10.795, 5.443, 11.181], [1.697, 1.116, 0.594], [11.026, 2.963, 10.429], [4.955, 6.867, 2.651], [6.023, 11.294, 10.218], [2.119, 5.224, 2.536], [7.28, 5.479, 9.38], [5.884, 2.705, 3.607], [1.661, 2.559, 2.66], [10.194, 1.587, 8.262], [8.84, 3.53, 6.918], [9.433, 4.45, 9.094], [0.801, 8.029, 6.651], [4.535, 8.464, 0.575], [1.152, 7.074, 4.216], [6.247, 3.773, 11.125], [1.474, 10.233, 11.081], [5.417, 6.285, 11.07], [3.402, 7.585, 7.496], [10.039, 0.543, 10.638], [1.897, 4.872, 6.471], [6.236, 8.729, 10.25], [2.514, 7.805, 2.103], [3.193, 0.406, 2.629], [8.123, 1.251, 3.6], [10.89, 9.76, 9.581], [2.59, 9.944, 6.651], [4.741, 4.578, 9.197], [7.043, 4.666, 1.925], [7.449, 10.043, 0.686], [4.087, 5.989, 5.536], [3.893, 2.585, 1.22], [5.002, 10.408, 7.446], [9.458, 7.447, 0.671], [7.057, 2.058, 1.3], [9.84, 1.425, 5.63], [7.159, 7.709, 0.983], [0.49, 4.142, 4.349], [8.366, 10.26, 9.756]], "Si": [[1.468, 6.734, 2.66], [2.101, 8.589, 7.388], [4.108, 8.129, 2.146], [7.394, 6.664, 6.051], [8.54, 0.585, 5.048], [8.156, 4.754, 8.078], [5.958, 5.079, 10.16], [1.878, 0.279, 10.758], [1.796, 3.913, 3.457], [0.059, 7.367, 5.377], [7.014, 10.15, 10.67], [9.981, 4.19, 10.584], [7.387, 3.598, 0.806], [4.405, 11.101, 3.291], [2.684, 1.676, 1.747], [10.936, 1.527, 9.712], [3.354, 4.587, 5.84], [8.99, 8.966, 4.418], [5.224, 3.519, 8.046], [5.885, 7.756, 0.005], [0.398, 4.57, 5.914], [8.579, 8.816, 1.136], [6.686, 1.555, 2.84], [4.539, 7.322, 6.334], [9.792, 10.478, 10.547], [4.152, 10.124, 6.122], [10.038, 2.449, 6.894], [0.728, 9.126, 10.175], [10.924, 6.879, 0.376]]}}, "structure_relaxed_by_dft": {"cubic_cell_side_angstrom": 11.497, "positions_angstrom": {"Ca": [[4.186, 9.888, 9.501], [7.152, 6.614, 2.97], [6.645, 0.33, 8.003], [4.754, 4.381, 2.446], [5.006, 1.701, 10.879], [7.078, 3.297, 5.344]], "O": [[8.857, 10.489, 4.832], [7.348, 0.938, 6.042], [4.281, 3.6, 6.694], [0.887, 0.854, 9.561], [6.678, 4.01, 7.502], [6.03, 7.088, 6.891], [3.372, 0.268, 10.26], [4.317, 9.522, 2.876], [4.532, 8.656, 5.437], [1.814, 8.873, 8.963], [3.151, 3.865, 4.365], [8.648, 8.717, 2.815], [0.41, 7.74, 10.946], [11.402, 3.283, 6.749], [7.045, 5.536, 4.931], [10.411, 8.321, 4.813], [9.782, 9.793, 0.509], [8.418, 6.095, 7.141], [5.349, 2.035, 8.62], [7.879, 7.975, 5.182], [11.024, 5.917, 5.952], [0.061, 6.729, 1.84], [4.286, 11.188, 4.899], [8.836, 3.703, 0.124], [5.812, 0.173, 2.736], [10.788, 5.419, 11.149], [1.665, 1.14, 0.579], [11.032, 2.949, 10.387], [4.904, 6.836, 2.628], [5.997, 11.271, 10.205], [2.083, 5.218, 2.515], [7.265, 5.498, 9.342], [5.864, 2.709, 3.582], [1.645, 2.553, 2.66], [10.141, 1.569, 8.242], [8.845, 3.535, 6.862], [9.399, 4.403, 9.078], [0.817, 8.039, 6.64], [4.496, 8.444, 0.559], [1.143, 7.049, 4.218], [6.251, 3.76, 11.075], [1.436, 10.216, 11.095], [5.387, 6.259, 11.046], [3.411, 7.587, 7.502], [10.023, 0.542, 10.626], [1.914, 4.86, 6.47], [6.219, 8.705, 10.226], [2.472, 7.808, 2.091], [3.182, 0.401, 2.599], [8.103, 1.264, 3.589], [10.855, 9.723, 9.565], [2.627, 9.95, 6.666], [4.733, 4.567, 9.156], [7.025, 4.671, 1.906], [7.416, 10.015, 0.703], [4.08, 5.996, 5.52], [3.874, 2.589, 1.209], [5.057, 10.403, 7.423], [9.411, 7.421, 0.612], [7.044, 2.053, 1.282], [9.845, 1.407, 5.604], [7.118, 7.689, 0.997], [0.481, 4.138, 4.358], [8.337, 10.251, 9.743]], "Si": [[1.438, 6.729, 2.655], [2.111, 8.593, 7.387], [4.069, 8.114, 2.131], [7.371, 6.642, 6.048], [8.53, 0.587, 5.028], [8.148, 4.742, 8.052], [5.949, 5.074, 10.12], [1.862, 0.273, 10.738], [1.777, 3.911, 3.45], [0.062, 7.351, 5.389], [6.988, 10.126, 10.66], [9.975, 4.164, 10.559], [7.38, 3.597, 0.794], [4.396, 11.078, 3.271], [2.661, 1.679, 1.735], [10.914, 1.511, 9.678], [3.364, 4.584, 5.818], [8.962, 8.934, 4.411], [5.22, 3.492, 8.02], [5.851, 7.73, 0.006], [0.408, 4.556, 5.931], [8.548, 8.778, 1.135], [6.668, 1.554, 2.82], [4.54, 7.317, 6.334], [9.766, 10.451, 10.536], [4.184, 10.124, 6.111], [10.025, 2.436, 6.868], [0.725, 9.104, 10.168], [10.889, 6.858, 0.367]]}}, "run_times": ["melt and quench on the learned potential PET-MAD-S 1.6 (with VASP's single points, to correct its pressure), 6 runs (99 atoms): 3,987 to 6,959 s each on 4 vCPUs (AMD EPYC, Intel Xeon).", "r²SCAN+rVV10 relaxation in VASP, 6 runs (99 atoms): 651 to 2,117 s each on 16 vCPUs (AMD EPYC).", "r²SCAN response to a field in VASP, 4 runs (99 atoms): 923 to 2,072 s each on 16 vCPUs (AMD EPYC, Intel Xeon).", "r²SCAN+rVV10 force constants in VASP, 4 runs (99 atoms): 530 to 941 s each on 16 vCPUs (AMD EPYC).", "r²SCAN+rVV10 elastic constants in VASP, 6 runs (99 atoms): 702 to 1,274 s each on 16 vCPUs (AMD EPYC, Intel Xeon).", "HSE06 levels in VASP, 4 runs (99 atoms): 124 to 214 s each on 16 vCPUs (AMD EPYC).", "r²SCAN optical spectrum in VASP, 4 runs (99 atoms): 613 to 824 s each on 16 vCPUs (AMD EPYC).", "r²SCAN response to a field in VASP (again, by damped steps, as the Born charges had missed their sum rule) (99 atoms): 1,522 s on 16 vCPUs (AMD EPYC)."]}